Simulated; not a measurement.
{"formula": "C13H20BrNO4", "space_group": "P-1", "property": "orbital make-up of the electronic states", "method": {"name": "r²SCAN+rVV10, with Löwdin's projections of the states", "program": "our DFT code", "known_error": "In our tests on 61 crystals, our DFT code and VASP agreed within 0.05 eV on a centre and 1 point on a share nine times in ten, but another choice of orbitals often changes a share by 10 to 60% of itself, and typically moves a centre by 0.1 eV, or by 0.3 for an early metal's d and 0.7 for a metal's p."}, "notes": ["Our DFT code projects the states on free atoms' orbitals, made orthogonal by Löwdin's method, and our own script averages over energy, so counts and shares are approximate.", "A shell's centre is the mean energy of the middle 80% of its filled states, over all its element's atoms, and its marks are the means around their 10% and 90% points. Its count includes its share of the bonds, so a formally empty shell has one too.", "Energies are from the valence-band top, and states are counted down to −12 eV. A shell may have gaps between its marks, so its centre is a mean and needn't be a level. Weight in a distant band can pull a mark far out, and the centre too.", "The shares of the highest filled and the lowest empty state are means over any states that are degenerate with them. Those within 0.3 eV can differ, since a flatter band nearby can outweigh that state.", "The rest of the states lies in shells that aren't named, such as most elements' outer s, or in no orbital, as between the atoms.", "These states are calculated without spin–orbit coupling, which would split Br 4p.", "The remaining notes are on the crystal's structure and ground state.", "In a crystal of molecules, the gap in r²SCAN+rVV10 was typically 35 to 45% narrower than by G₀W₀ in our tests."], "caution": "Some of these results are doubtful; see the notes after them.", "values": {"filled_shells": {"C 2p": {"electrons_per_atom": 2.8, "centre_eV": -4.56, "lower_mark_eV": -8.8, "upper_mark_eV": -1.7}, "H 1s": {"electrons_per_atom": 0.7, "centre_eV": -5.12, "lower_mark_eV": -10.9, "upper_mark_eV": -2.2}, "O 2p": {"electrons_per_atom": 4.6, "centre_eV": -3.18, "lower_mark_eV": -7.5, "upper_mark_eV": -0.3}, "N 2p": {"electrons_per_atom": 3.6, "centre_eV": -5.23, "lower_mark_eV": -10.9, "upper_mark_eV": -0.5}, "Br 4p": {"electrons_per_atom": 5.2, "centre_eV": -1.41, "lower_mark_eV": -4.2, "upper_mark_eV": -0.7}}, "shares_within_0.3_eV_of_the_valence_band_top_percent": {"O 2p": 70, "C 2p": 13, "N 2p": 8, "H 1s": 4, "Br 4p": 2, "the rest": 3}, "shares_within_0.3_eV_of_the_conduction_band_bottom_percent": {"C 2p": 73, "O 2p": 18, "H 1s": 3, "N 2p": 2, "the rest": 5}, "shares_of_the_highest_filled_state_percent": {"O 2p": 60, "C 2p": 16, "N 2p": 12, "H 1s": 6, "Br 4p": 3, "the rest": 3}, "shares_of_the_lowest_empty_state_percent": {"C 2p": 72, "O 2p": 17, "H 1s": 4, "N 2p": 2, "Br 4p": 1, "the rest": 5}}, "structure": {"cell": {"a": 8.654, "b": 9.003, "c": 10.426, "alpha": 103.79, "beta": 112.41, "gamma": 102.16}, "sites": [["C", "2i", 0.0247, 0.4155, 0.2093], ["C", "2i", 0.0544, 0.532, 0.3488], ["C", "2i", 0.1266, 0.0231, 0.9001], ["C", "2i", 0.1397, 0.3376, 0.5811], ["C", "2i", 0.1467, 0.6386, 0.8875], ["C", "2i", 0.2511, 0.5667, 0.8214], ["C", "2i", 0.2578, 0.0478, 0.5583], ["C", "2i", 0.2958, 0.1013, 0.0434], ["C", "2i", 0.3609, 0.234, 0.4373], ["C", "2i", 0.3673, 0.2153, 0.58], ["C", "2i", 0.3956, 0.6953, 0.814], ["C", "2i", 0.4432, 0.7375, 0.3021], ["C", "2i", 0.446, 0.2144, 0.0344], ["H", "2i", 0.0253, 0.9358, 0.9074], ["H", "2i", 0.1309, 0.3828, 0.1933], ["H", "2i", 0.1214, 0.0124, 0.4747], ["H", "2i", 0.1452, 0.9663, 0.8053], ["H", "2i", 0.2071, 0.726, 0.9987], ["H", "2i", 0.2243, 0.1967, 0.3528], ["H", "2i", 0.2465, 0.7556, 0.6549], ["H", "2i", 0.2597, 0.044, 0.6626], ["H", "2i", 0.27, 0.1665, 0.1319], ["H", "2i", 0.3152, 0.4954, 0.8825], ["H", "2i", 0.3148, 0.9584, 0.5229], ["H", "2i", 0.3378, 0.0036, 0.0756], ["H", "2i", 0.3666, 0.6143, 0.2821], ["H", "2i", 0.379, 0.8195, 0.3377], ["H", "2i", 0.3991, 0.3027, -0.012], ["H", "2i", 0.4308, 0.3596, 0.4572], ["H", "2i", 0.4282, 0.1583, 0.3972], ["H", "2i", 0.4392, 0.6282, 0.7396], ["H", "2i", 0.4433, 0.745, 0.1993], ["H", "2i", 0.4845, 0.1428, 0.9585], ["O", "2i", 0.0272, 0.2488, 0.458], ["O", "2i", 0.1945, 0.6067, 0.4606], ["O", "2i", 0.3047, 0.3376, 0.6502], ["O", "2i", 0.3295, 0.8095, 0.76], ["N", "2i", 0.1129, 0.4576, 0.6739], ["Br", "2i", 0.017, 0.1873, 0.8498]], "relaxed_in": "r²SCAN+rVV10", "starting_structure": "a measured one from the Crystallography Open Database"}, "ground_state": {"method": "r²SCAN+rVV10", "program": "our DFT code", "energy_above_hull_meV_per_atom": 176, "magnetic_order": "none"}, "notes_on_the_results": {"notes": ["What a shell has below the lowest energy that is counted, as in the 2s bands of N, O and F, is left out, so its count can be short. That limit may run through a band here, so the marks and centres of H 1s and N 2p may depend on it."]}, "run_times": {"this_property": ["Our DFT code, r²SCAN+rVV10 single point with density of states (78 atoms, 36 k-points, 336-point k-mesh for the density of states): 6.7 min on 16 vCPUs (Intel Xeon)."]}}